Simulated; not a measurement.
{"formula": "CdP2", "space_group": "Pna2_1", "property": "point defect", "of": {"defect": "N on P's site", "site": ["P", "4a", 0.0065, 0.726, 0.1489]}, "method": {"name": "r²SCAN supercell at one k-point, searched from several starting structures in PBEsol, corrected for its size, and set against HSE06's band edges", "program": "VASP 6.6.1, with our DFT code for the band edges and the permittivity, and pydefect 0.10.1 for the correction", "known_error": "This sort of defect wasn't checked systematically, but donors' levels deeper than 0.1 eV were 0.4 eV from measured ones on average, and anion vacancies' 0.6 eV; formation energies were 0.5 eV off for Schottky and Frenkel pairs, nearly all in halides, and a like calculation of neutral oxygen vacancies was 0.8 eV off."}, "notes": ["N₂ is taken as no richer than at 1000 K and 1 bar, and all else is at 0 K.", "The remaining notes are on the crystal's structure and ground state.", "The gap in r²SCAN is typically 20 to 30% too narrow, by our tests."], "caution": "Some of these results are doubtful; see the notes after them.", "values": {"host_band_gap_eV": 2.11, "stable_charges": [0], "transition_levels": [], "formation_energy_with_fermi_level_at_valence_band_top_eV": {"+2": 2.81, "0": 1.82, "-1": 4.14, "-2": 6.12}, "formation_energy_with_fermi_level_in_mid_gap_eV": 1.82, "growth_for_these_energies": {"favours_the_defect": "most", "chemical_potentials_from_elements_at_0_K_eV": {"N": -1.03, "P": -0.27}, "in_equilibrium_with": ["N₂ gas at 1000 K and 1 bar", "solid Cd₃P₂ from the Materials Project"]}}, "structure": {"cell": {"a": 9.931, "b": 5.434, "c": 5.202}, "sites": [["Cd", "4a", 0.1522, 0.1009, 0], ["P", "4a", 0.0065, 0.726, 0.1489], ["P", "4a", 0.12, 0.4409, 0.3456]], "relaxed_in": "r²SCAN", "starting_structure": "a measured one from the Crystallography Open Database"}, "ground_state": {"method": "r²SCAN", "program": "our DFT code", "energy_above_hull_meV_per_atom": 0, "magnetic_order": "none"}, "notes_on_the_results": {"notes": ["Charges from +2 to −2 were calculated, in a supercell of 48 atoms whose images lie 10.9 Å apart. There, at one mean-value k-point, away from Γ, VASP relaxed 18 defect structures with PBEsol, and then, with r²SCAN, the best at each charge that the defect held. A relaxation stops, often at its first step in the second functional, once it is predicted to gain under 4 meV more in the first or 8 meV in the second, and that gain is counted. One that runs out of steps may have up to 50 meV left. The size correction (after Kumagai and Oba) uses a static permittivity of 10.4 to 11.0 by axis. Of two sites it is on the one that is lowest at a charge of 0, by 0.14 eV in PBEsol. Its other charges were started only there, and on another site its levels may differ.", "Aligned by the mean electrostatic potential, HSE06's valence-band top lies 0.28 eV below r²SCAN's, and its conduction-band bottom 0.20 eV above r²SCAN's, whose gap is 1.64 eV with the supercell's settings. Unless it is said below, a deep level stays put while those edges move, so its depth changes by that edge's shift.", "The defect is neutral at every Fermi level, with no level in the gap. No positive state was found to be stable in the gap (though the crossing (+2/0) lies only 0.50 eV inside the valence band). No negative state was found to be stable in the gap (though the crossing (0/−2) lies only 0.04 eV inside the conduction band).", "At a charge of 0, it has 2 P at 1.76 Å and 2 Cd at 2.51 Å, where P had 2 P at 2.17 to 2.21 Å and 2 Cd at 2.59 to 2.62 Å.", "At a charge of −2 it or the atoms near it can rearrange, but the best such structure that was found misses being stable by 0.08 eV where it comes nearest: it has 1 P at 1.61 Å and 2 Cd at 2.20 Å, where P had 2 P at 2.17 to 2.21 Å and 2 Cd at 2.59 to 2.62 Å, and lies 1.0 Å off the site.", "At a charge of −1, where it isn't stable, the last carriers may be the band's own, which only so small a cell holds near the defect. An electron that might trap itself beside it wasn't sought. Only the nearest neighbours are listed, so longer bonds may be left out.", "Another form of this crystal is 1 meV per atom lower, so this one may be unstable to a distortion that this supercell can't hold."]}, "run_times": {"this_property": ["Our DFT code, r²SCAN single point (12 atoms, 36 k-points): 11 s on 4 vCPUs (AMD EPYC).", "Our DFT code, HSE06 single point with band energies (12 atoms, 54 k-points, bands at 8 k-points): 2.1 min on 16 vCPUs (AMD EPYC).", "Our DFT code, r²SCAN single point with band energies (12 atoms, 64 k-points, bands at 4 k-points): 14 s on 4 vCPUs (AMD EPYC).", "Our DFT code, r²SCAN DFPT Γ-point phonons, permittivity and Born charges with their ground state (12 atoms, 75 k-points, 75-point k-mesh for the density and further k-points of its own for the field's response): 48 s on 16 vCPUs (AMD EPYC).", "pydefect, finite-size charge corrections, 17 runs: 2 to 3 s each on 4 vCPUs (AMD EPYC), summing to 35 s.", "Its runs, timed or not, include those on the perfect crystal, and any on an element, but not those behind its hull of competing phases."]}}